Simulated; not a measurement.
{"formula": "TiPd2Au", "space_group": "Pmmn", "property": "relaxed structure and formation energy", "method": {"name": "r²SCAN", "program": "our DFT code", "known_error": "On alloys and other crystals with few anions or none in our tests, it missed measured formation enthalpies by 0.05 eV per atom and volumes by 1.5% on average. Its competing phases and elements may have used any of our builds. Put on one zero, their energies agreed within 0.13 meV per atom in nine of ten, but about one magnetic run in fifty ended in another state."}, "notes": ["A learned potential took the relaxation's first steps, and DFT finished it. No distortion of lower symmetry was looked for, except any that an order of spins or orbitals brings, so the crystal may be unstable against one.", "The values with spin–orbit coupling rest on a further run, with no atom moved. All the others leave it out. In our tests on six compounds, our DFT code and VASP differed by 0.01 eV per atom on average in the coupling's effect on the formation energy.", "The hull is built from a list of measured and predicted phases of these elements, in the same method. Most of those were relaxed by a learned potential and then loosely by DFT, which in a few left the potential's cell as it was.", "In our tests the cohesive energies of 22 transition metals missed by 0.4 eV per atom on average, and a compound carries its elements' errors in proportion.", "The states at the Fermi level are averaged over about 0.1 eV.", "The formation energy is relative to ω-Ti (lower in r²SCAN than its usual form), fcc Pd (ferromagnetic in r²SCAN, unlike the real metal; the moments lower that metal by about 10 meV per Pd atom) and fcc Au.", "Our list of phases has no other structure of this formula, so none was compared."], "structure": {"origin_choice": 2, "cell": {"a": 4.594, "b": 5.565, "c": 4.838}, "sites": [["Ti", "2a", 0.25, 0.25, 0.1654], ["Pd", "4e", 0.25, 0.0003, 0.6682], ["Au", "2b", 0.25, 0.75, 0.1644]], "relaxed_in": "r²SCAN", "before_relaxation": {"source": "a calculated one from the Alexandria database", "space_group": "Pmmn", "origin_choice": 2, "cell": {"a": 4.621, "b": 5.621, "c": 4.885}, "sites": [["Ti", "2a", 0.25, 0.25, 0.1677], ["Pd", "4e", 0.25, 0.0002, 0.6685], ["Au", "2b", 0.25, 0.75, 0.164]]}}, "values": {"formation_energy_eV_per_atom": -0.57, "energy_above_hull_meV_per_atom": 5, "cohesive_energy_eV_per_atom": 4.65, "band_gap_eV": 0.0, "states_at_fermi_level_per_eV_per_atom": 0.5, "unenhanced_sommerfeld_coefficient_mJ_per_K2_per_mol_of_atoms": 1.18, "density_g_per_cm3": 12.29, "volume_Å3_per_atom": 15.46, "magnetic_order": "none", "formation_energy_with_spin_orbit_eV_per_atom": -0.583, "band_gap_with_spin_orbit_eV": 0.0, "states_at_fermi_level_with_spin_orbit_per_eV_per_atom": 0.51, "dimensions_of_bonding": 3, "is_polar": false, "nearest_neighbours_Å": {"Pd–Au": 2.78, "Ti–Pd": 2.78}, "neighbours": {"Ti": "8 Pd (2 at 2.78 and 6 at 2.80 Å) and 4 Au (2 at 2.78 and 2 at 2.80 Å) [anticuboctahedron]", "Pd": "4 Au (1 at 2.78, 2 at 2.80 and 1 at 2.81 Å), 4 Ti (1 at 2.78 and 3 at 2.80 Å) and 4 Pd (1 at 2.78, 1 at 2.79 and 2 at 2.81 Å) [anticuboctahedron]", "Au": "8 Pd (2 at 2.78, 4 at 2.80 and 2 at 2.81 Å) and 4 Ti (2 at 2.78 and 2 at 2.80 Å) [anticuboctahedron]"}, "shortest_distances_of_other_pairs_Å": {"Au–Au": 3.94, "Ti–Ti": 3.95}, "lowest_mixture_of_other_formulas": [{"formula": "Ti2Pd4Au3", "space_group": "C2/m", "share_of_atoms": 0.562, "formation_energy_eV_per_atom": -0.52, "structure_is_from": "Alexandria"}, {"formula": "TiPd3", "space_group": "P6_3/mmc", "share_of_atoms": 0.25, "formation_energy_eV_per_atom": -0.658, "structure_is_from": "the Materials Project"}, {"formula": "TiPdAu", "space_group": "I4mm", "share_of_atoms": 0.188, "formation_energy_eV_per_atom": -0.63, "structure_is_from": "Alexandria"}], "energy_above_that_mixture_meV_per_atom": 5}, "notes_on_the_results": {"notes": ["No lower state came from starting with parallel or opposed spins."]}, "run_times": {"relaxation_and_ground_state": ["The learned potential PET-MAD, first guess at the structure, which DFT may not use (8 atoms): 12 s on 4 vCPUs (AMD EPYC).", "Our DFT code, r²SCAN single point, 7 runs (8 atoms): from 10 s (256 k-points, light settings) to 22 s (256 k-points, spin-polarised, light settings) on 4 vCPUs (AMD EPYC), summing to 1.9 min.", "Our DFT code, r²SCAN single point, 4 runs (16 atoms, 128 k-points, spin-polarised, light settings): 13 to 18 s each on 16 vCPUs (AMD EPYC), summing to 60 s.", "Our DFT code, r²SCAN relaxation, 2 runs (8 atoms, 5 steps): 9 s (300 k-points) and 13 s (756 k-points) on 16 vCPUs (AMD EPYC).", "Our DFT code, r²SCAN single point with band energies (8 atoms, 360 k-points, bands at 308 k-points): 9 s on 16 vCPUs (AMD EPYC).", "Our DFT code, r²SCAN single point with density of states (8 atoms, 192 k-points, 1,536-point k-mesh for the density of states): 12 s on 16 vCPUs (AMD EPYC).", "Our DFT code, r²SCAN+SOC single point with density of states (8 atoms, 192 k-points, 1,536-point k-mesh for the density of states): 30 s on 16 vCPUs (AMD EPYC).", "Together these used 44 vCPU-minutes."]}}